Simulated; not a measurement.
{"formula": "Mg5CuZn4", "space_group": "P4/mmm", "property": "optical response and colour of a metal", "method": {"name": "r²SCAN", "program": "dft", "known_error": "In our tests on 21 metals, its reflectance near 633 nm missed the measured one by 4 percentage points in the median, but by 19 to 28 in copper, TiN and AuAl₂, and in an earlier test by 38 in VN."}, "notes": ["The spectrum is that of independent particles, without local fields or spin–orbit coupling. The free electrons' damping isn't calculated, but taken as 0.1 eV. The transitions between bands are smeared by 0.1 eV, and their lifetimes, which would smooth peaks and dips, are left out.", "A reflectance is a flat surface's at normal incidence, and the colour is that of its mirror reflection in daylight. They and ε are means over polarisations. The film is free-standing and has that mean ε, and the sunlight is AM1.5G. The sphere is far smaller than the wavelength, and a value for a range is a mean over photon energy. The dip is the lowest clear local minimum from 390 to 750 nm, and its place is only rough.", "The lowest plasmon is taken as the first energy at which ε₁ rises through zero with an ε₂ under 2, or under 5 if that zero is sharp. The strongest peak of energy loss can lie far higher. Over 8 eV ε₁ often grazes zero, so the plasmon can be many eV wide, and another zero could have counted. Its energy hasn't been tested against measurement."], "values": {"unscreened_plasma_energy_of_free_electrons_eV": 8.05, "least_unscreened_plasma_energy_over_polarisations_eV": 7.82, "polarisation_of_plasmon_and_onset": "none, as they are those of the mean ε", "lowest_plasmon_eV": 12.06, "interband_onset_eV": null, "reflectance_percent": {"450 nm": 82, "550 nm": 83, "633 nm": 90, "650 nm": 90}, "permittivity_at_633_nm": {"ε1": -31, "ε2": 10}, "dip_in_reflectance": {"wavelength_nm": 500, "reflectance_percent": 77}, "interband_ε2": {"0.5 eV": 73, "0.75 eV": 64, "1 eV": 74, "1.25 eV": 51, "1.5 eV": 26, "2 eV": 8.7, "3 eV": 5.6, "5 eV": 1.7}, "plasmonic_quality_−ε1/ε2_at_633_nm": 3.1, "colour_CIELAB": {"L*": 93, "a*": 5, "b*": 2, "C*": 5}, "sunlight_absorbed_by_an_opaque_piece_percent": 14, "daylight_through_a_10_nm_film_percent": 24, "width_of_hyperbolic_range_eV": 0.0, "absorption_of_a_small_sphere_in_water_um2_per_um3": {"400 to 700 nm": 8.0, "700 to 1350 nm": 1.2}, "mean_interband_ε2_from_800_to_2500_nm": 57}, "structure": {"cell": {"a": 3.215, "c": 16.33}, "sites": [["Mg", "1a", 0, 0, 0], ["Mg", "2g", 0, 0, 0.2048], ["Mg", "2g", 0, 0, 0.4082], ["Cu", "1d", 0.5, 0.5, 0.5], ["Zn", "2h", 0.5, 0.5, 0.1025], ["Zn", "2h", 0.5, 0.5, 0.3078]], "relaxed_in": "r²SCAN", "starting_structure": "a calculated one from the Alexandria database"}, "ground_state": {"method": "r²SCAN", "program": "dft", "energy_above_hull_meV_per_atom": 73, "magnetic_order": "none"}, "notes_on_the_results": {"notes": ["The free electrons' plasma energy is 8.05 eV (8.2 across c and 7.8 along c). With the transitions between bands, the lowest plasmon lies at 12.06 eV, where the mean ε₁ rises through zero and ε₂, with the free electrons' part, is 0.44.", "Up to 8 eV, the mean ε₂ of the transitions between bands has local peaks of 79 at 0.9 eV and 12 at 2.5 eV. It is already over 1 at 0.3 eV, the lowest energy that is looked at, so no onset is given. A clear window, in which it stays under 1 just above the plasmon, is looked for only where the plasmon lies under 5 eV.", "The absorption of a small sphere of it in water has no strong, clear peak between 0.5 and 5 eV, but rises to 155 μm² per μm³ by 5 eV. The sphere's plasmon needs ε₁ near −3.5 and a small ε₂."]}, "run_times": {"this_property": ["r²SCAN single point with independent-particle optics (10 atoms, 392 k-points, 112 bands, k·p interpolation between the k-points): 95 s on 4 vCPUs (AMD EPYC)."]}}